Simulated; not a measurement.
{"formula": "C12H14Br2CuN2", "space_group": "P2_1/c", "property": "orbital make-up of the electronic states", "method": {"name": "r²SCAN+rVV10, with Löwdin's projections of the states", "program": "our DFT code", "known_error": "In our tests on 61 crystals, our DFT code and VASP agreed within 0.05 eV on a centre and 1 point on a share nine times in ten, but another choice of orbitals often changes a share by 10 to 60% of itself, and typically moves a centre by 0.1 eV, or by 0.3 for an early metal's d and 0.7 for a metal's p."}, "notes": ["Our DFT code projects the states on free atoms' orbitals, made orthogonal by Löwdin's method, and our own script averages over energy, so counts and shares are approximate.", "A shell's centre is the mean energy of the middle 80% of its filled states, over all its element's atoms, and its marks are the means around their 10% and 90% points. Its count includes its share of the bonds, so a formally empty shell has one too.", "Energies are from the valence-band top, and states are counted down to −12 eV. A shell may have gaps between its marks, so its centre is a mean and needn't be a level. Weight in a distant band can pull a mark far out, and the centre too.", "The shares of the highest filled and the lowest empty state are means over any states that are degenerate with them. Those within 0.3 eV can differ, since a flatter band nearby can outweigh that state.", "The rest of the states lies in shells that aren't named, such as most elements' outer s, or in no orbital, as between the atoms. Most metals' empty p shells aren't projected on, so their neighbours' counts and shares take in part of that weight.", "These states are calculated without spin–orbit coupling, which would split Br 4p.", "The remaining notes are on the crystal's structure and ground state.", "r²SCAN binds monovalent Cu in halides too weakly against divalent Cu and the metal, by 0.3 to 0.5 eV for each Cu atom in our tests against measurement. So it makes the real CuCl, CuBr and CuI unstable, and halides with less Cu too stable.", "Without a U, the gap in r²SCAN+rVV10 of a compound with moments on an open d shell can be several times too narrow.", "r²SCAN+rVV10 can choose the wrong magnetic order, or give one to a crystal that really has none."], "caution": "Some of these results are doubtful; see the notes after them.", "structure": {"cell": {"a": 3.959, "b": 14.096, "c": 11.731, "beta": 94.76}, "sites": [["N", "4e", 0.014, 0.1361, 0.0446], ["H", "4e", 0.0262, 0.1015, 0.6368], ["H", "4e", 0.084, 0.0826, 0.3908], ["H", "4e", 0.1978, 0.6055, 0.3054], ["H", "4e", 0.2078, 0.7244, 0.7425], ["H", "4e", 0.2278, 0.1776, 0.8985], ["H", "4e", 0.4022, 0.1627, 0.3576], ["H", "4e", 0.4727, 0.0845, 0.4752], ["Cu", "2a", 0, 0, 0], ["C", "4e", 0.0226, 0.1751, 0.6093], ["C", "4e", 0.1024, 0.6621, 0.3562], ["C", "4e", 0.1052, 0.7439, 0.8219], ["C", "4e", 0.1338, 0.203, 0.9772], ["C", "4e", 0.1462, 0.2013, 0.506], ["C", "4e", 0.2842, 0.1294, 0.4282], ["Br", "4e", 0.3824, 0.5379, 0.6689]], "relaxed_in": "r²SCAN+rVV10", "starting_structure": "a measured one from the Crystallography Open Database"}, "values": {"filled_shells": {"N 2p": {"electrons_per_atom": 3.5, "centre_eV": -5.28, "lower_mark_eV": -9.6, "upper_mark_eV": -2.1}, "H 1s": {"electrons_per_atom": 0.7, "centre_eV": -5.99, "lower_mark_eV": -10.0, "upper_mark_eV": -3.6}, "Cu 3d": {"electrons_per_atom": 9.4, "centre_eV": -2.29, "lower_mark_eV": -3.9, "upper_mark_eV": -1.0}, "C 2p": {"electrons_per_atom": 2.9, "centre_eV": -5.42, "lower_mark_eV": -9.9, "upper_mark_eV": -1.9}, "Br 4p": {"electrons_per_atom": 5.6, "centre_eV": -1.43, "lower_mark_eV": -3.2, "upper_mark_eV": -0.6}}, "shares_within_0.3_eV_of_the_valence_band_top_percent": {"Br 4p": 48, "Cu 3d": 25, "N 2p": 15, "C 2p": 4, "H 1s": 2, "the rest": 6}, "shares_within_0.3_eV_of_the_conduction_band_bottom_percent": {"Cu 3d": 48, "Br 4p": 29, "N 2p": 12, "C 2p": 2, "H 1s": 1, "the rest": 7}, "shares_of_the_highest_filled_state_percent": {"Br 4p": 54, "Cu 3d": 23, "N 2p": 13, "C 2p": 3, "H 1s": 1, "the rest": 6}, "shares_of_the_lowest_empty_state_percent": {"Cu 3d": 49, "Br 4p": 27, "N 2p": 12, "C 2p": 3, "H 1s": 2, "the rest": 7}}, "ground_state": {"method": "r²SCAN+rVV10", "program": "our DFT code", "energy_above_hull_meV_per_atom": 189, "magnetic_order": "antiferromagnetic"}, "notes_on_the_results": {"notes": ["What a shell has below the lowest energy that is counted, as in the 2s bands of N, O and F, is left out, so its count can be short. That limit may run through a band here, so the marks and centres of H 1s may depend on it."]}, "run_times": {"this_property": ["Our DFT code, r²SCAN+rVV10 single point with density of states (124 atoms, 36 k-points, 140-point k-mesh for the density of states, spin-polarised): 14 min on 16 vCPUs (Intel Xeon)."]}}